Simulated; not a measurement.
{"formula": "YMg3P3", "space_group": "P6_3/mmc", "property": "relaxed structure and formation energy", "method": {"name": "r²SCAN", "program": "dft", "known_error": "On compounds other than oxides and halides in our tests, it missed measured formation enthalpies by 0.06 eV per atom and volumes by 1.6% on average. Its competing phases and elements may have used any of our builds. Put on one zero, their energies agreed within 0.13 meV per atom in nine of ten, but about one magnetic run in fifty ended in another state."}, "notes": ["A learned potential took the relaxation's first steps, and DFT finished it. No distortion of lower symmetry was looked for, except any that an order of spins or orbitals brings, so the crystal may be unstable against one.", "The hull is built from a list of measured and predicted phases of these elements, in the same method. Most of those were relaxed by a learned potential and then loosely by DFT, which in a few left the potential's cell as it was.", "In our tests the cohesive energies of 22 transition metals missed by 0.4 eV per atom on average, and a compound carries its elements' errors in proportion.", "A label such as Mg1 counts that element's sites, in the structure's order.", "The formation energy is relative to hcp Y (ferromagnetic in r²SCAN, unlike the real metal; the moments lower that metal by about 40 meV per Y atom), hcp Mg and black P (measured enthalpies usually start from red P or else from white P, which lies higher).", "Our list of phases has no other structure of this formula, so none was compared.", "The gap in r²SCAN is typically 20 to 30% too narrow, by our tests."], "values": {"formation_energy_eV_per_atom": -1.071, "energy_above_hull_meV_per_atom": 52, "cohesive_energy_eV_per_atom": 3.84, "band_gap_eV": 1.14, "gap_is_direct": false, "least_direct_gap_eV": 1.86, "density_g_per_cm3": 2.73, "volume_Å3_per_atom": 22.17, "magnetic_order": "none", "dimensions_of_bonding": 3, "is_polar": false, "nearest_neighbours_Å": {"Mg–P": 2.41, "Y–P": 2.9}, "neighbours": {"Y": "6 P at 2.90 Å [YP₆ octahedron]", "Mg1": "3 P at 2.41 Å [MgP₃ trigonal plane]", "Mg2": "4 P (1 at 2.49 and 3 at 2.63 Å) [MgP₄ tetrahedron, angles 105 to 114°]", "P1": "5 Mg (3 at 2.41 and 2 at 2.49 Å)", "P2": "3 Mg at 2.63 Å and 3 Y at 2.90 Å"}, "shortest_distances_of_other_pairs_Å": {"Mg–Mg": 3.46, "Y–Mg": 3.6}, "lowest_mixture_of_other_formulas": [{"formula": "Mg3P2", "space_group": "Ia-3", "share_of_atoms": 0.714, "formation_energy_eV_per_atom": -0.824, "structure_is_from": "the Materials Project"}, {"formula": "YP", "space_group": "Fm-3m", "share_of_atoms": 0.286, "formation_energy_eV_per_atom": -1.872, "structure_is_from": "the Materials Project"}], "energy_above_that_mixture_meV_per_atom": 52}, "structure": {"cell": {"a": 4.167, "c": 20.64}, "sites": [["Y", "2a", 0, 0, 0], ["Mg", "2c", "1/3", "2/3", 0.25], ["Mg", "4f", "1/3", "2/3", 0.6296], ["P", "2d", "1/3", "2/3", 0.75], ["P", "4f", "1/3", "2/3", 0.0785]], "relaxed_in": "r²SCAN", "before_relaxation": {"source": "a guess, made by putting other elements into another crystal's structure, and relaxing or resizing it with learned potentials", "space_group": "P6_3/mmc", "cell": {"a": 4.167, "c": 20.63}, "sites": [["Y", "2a", 0, 0, 0], ["Mg", "2c", "1/3", "2/3", 0.25], ["Mg", "4f", "1/3", "2/3", 0.6292], ["P", "2d", "1/3", "2/3", 0.75], ["P", "4f", "1/3", "2/3", 0.0783]]}}, "notes_on_the_results": {"notes": ["Through its 6 P, Y shares edges with 6 Y and 6 Mg, and corners with 6 Mg. Through its 3 P, Mg1 shares corners with 12 Mg (Mg–P–Mg 90 to 120°). Through its 4 P, Mg2 shares edges with 3 Y, and corners with 3 Y and 10 Mg (Mg–P–Mg 90 to 180°).", "The relaxed crystal is itself among the listed phases, one built by analogy with a form of YZn₃P₃.", "No moments survive from a start with parallel spins.", "The band gap is indirect, from a point near k = (0.05, 0.02, 0) to M. The least direct gap lies at M. Here k is in the reciprocal axes of the conventional cell."]}, "run_times": {"relaxation_and_ground_state": ["The learned potential PET-MAD, first guess at the structure, which DFT may not use (14 atoms): 15 s on 4 vCPUs (Intel Xeon).", "r²SCAN single point, 2 runs (14 atoms): 14 s (162 k-points) and 16 s (72 k-points, spin-polarised) on 4 vCPUs (AMD EPYC).", "r²SCAN relaxation (14 atoms, 72 k-points, 5 steps): 19 s on 4 vCPUs (AMD EPYC).", "r²SCAN single point with band energies, 4 runs (14 atoms, 72 k-points): from 8 s (bands at 8 k-points) to 16 s (bands at 33 k-points) on 4 vCPUs (AMD EPYC), summing to 45 s.", "Together these used 7.3 vCPU-minutes."]}}